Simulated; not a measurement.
{"formula": "Zn3In2Se6", "space_group": "R3", "property": "point defect", "of": {"defect": "Zn on In's site", "site": ["In", "3a", 0, 0, 0.4964]}, "method": {"name": "r²SCAN+rVV10 supercell at one k-point, searched from several starting structures in PBEsol, corrected for its size, and set against HSE06's band edges", "program": "VASP 6.6.1, with our DFT code for the band edges and the permittivity, and pydefect 0.10.1 for the correction"}, "notes": ["Only the nearest neighbours are listed, so longer bonds may be left out.", "The remaining notes are on the crystal's structure and ground state.", "The gap in r²SCAN+rVV10 is typically 20 to 30% too narrow, by our tests."], "caution": "Some of these results are doubtful; see the notes after them.", "structure": {"cell": {"a": 6.956, "c": 19.848}, "sites": [["Zn", "9b", 0.0016, 0.3139, 0], ["In", "3a", 0, 0, 0.1632], ["In", "3a", 0, 0, 0.4964], ["Se", "3a", 0, 0, 0.2957], ["Se", "3a", 0, 0, 0.6279], ["Se", "3a", 0, 0, 0.9503], ["Se", "9b", 0.0363, 0.3699, 0.456]], "relaxed_in": "r²SCAN+rVV10", "starting_structure": "a calculated one, made by putting other elements into a structure from the Materials Project or the Crystallography Open Database and relaxing it with the learned potential PET-OMat"}, "values": {"host_band_gap_eV": 1.88, "stable_charges": [0, -1], "transition_levels": [{"charges": "0/-1", "above_valence_band_eV": 0.06, "below_conduction_band_eV": 1.82, "kind": "shallow acceptor"}], "formation_energy_with_fermi_level_at_valence_band_top_eV": {"0": 1.16, "-1": 1.22}, "formation_energy_with_fermi_level_in_mid_gap_eV": 0.28, "growth_for_these_energies": {"favours_the_defect": "most", "chemical_potentials_from_elements_at_0_K_eV": {"Zn": -1.66, "In": -1.75}, "in_equilibrium_with": ["the phases into which the crystal would decompose, in its place", "elemental Se", "solid ZnSe from the Materials Project", "solid ZnIn₂Se₄ from the Materials Project"]}, "opposite_growth": {"chemical_potentials_from_elements_at_0_K_eV": {"Zn": -0.77, "In": -0.42}, "in_equilibrium_with": ["the phases into which the crystal would decompose, in its place", "solid ZnSe from the Materials Project", "solid InSe from the Materials Project"], "adds_to_formation_energy_eV": 0.44}}, "ground_state": {"method": "r²SCAN+rVV10", "program": "our DFT code", "energy_above_hull_meV_per_atom": 19, "magnetic_order": "none"}, "notes_on_the_results": {"notes": ["Charges from +1 to −1 were calculated, in a supercell of 55 atoms whose images lie 10.4 Å apart. There, at one mean-value k-point, away from Γ, VASP relaxed nine defect structures with PBEsol, and then, with r²SCAN+rVV10, the best at each charge that the defect held. A relaxation stops, often at its first step in the second functional, once it is predicted to gain under 4 meV more in the first or 8 meV in the second, and that gain is counted. One that runs out of steps may have up to 50 meV left. The size correction (after Kumagai and Oba) uses a static permittivity of 9.7 to 11.1 by axis. Of two sites it is on the one that is lowest at a charge of −1, by 0.01 eV in PBEsol. Its other charges were started only there, and on another site its levels may differ.", "Aligned by the mean electrostatic potential, HSE06's valence-band top lies 0.30 eV below r²SCAN+rVV10's, and its conduction-band bottom 0.20 eV above r²SCAN+rVV10's, whose gap is 1.38 eV with the supercell's settings. Unless it is said below, a deep level stays put while those edges move, so its depth changes by that edge's shift.", "The level (0/−1) is shallow: no deeper state of its hole was found by a search that began in PBEsol, and a hydrogen-like model with a calculated band mass of 0.48 free-electron masses binds it by roughly 0.063 eV.", "At a charge of −1, it has 4 Se at 2.44 to 2.50 Å, where In had 4 Se at 2.58 to 2.61 Å.", "These energies put the crystal 19 meV per atom above its competing phases of other formulas, which is within the functional's error, so it is taken as level with them, which narrows the chemical potentials' range or fixes them.", "With the Fermi level less than 0.66 eV below the conduction-band bottom its energy is below zero, so it would form until it had pushed the Fermi level back."], "on_the_method": {"known_error": "This sort of defect wasn't checked systematically, but donors' levels deeper than 0.1 eV were 0.4 eV from measured ones on average, and anion vacancies' 0.6 eV; formation energies were 0.5 eV off for Schottky and Frenkel pairs, nearly all in halides, and a like calculation of neutral oxygen vacancies was 0.8 eV off."}}, "run_times": {"this_property": ["Our DFT code, r²SCAN single point, 2 runs (11 atoms): 11 s (50 k-points) and 24 s (162 k-points) on 4 vCPUs (AMD EPYC).", "Our DFT code, r²SCAN single point with band energies, 4 runs (11 atoms): from 11 s (50 k-points, bands at 3 k-points) to 28 s (81 k-points, bands at 4 k-points) on 4 vCPUs, summing to 77 s.", "Our DFT code, HSE06 single point (11 atoms, 4×4×4 k-mesh): 53 s on 16 vCPUs (AMD EPYC).", "Our DFT code, r²SCAN DFPT Γ-point phonons, permittivity and Born charges with their ground state (11 atoms, 98 k-points, further k-points of its own for the field's response): 72 s on 16 vCPUs (AMD EPYC).", "pydefect, finite-size charge corrections, 8 runs: 2 to 3 s each on 4 vCPUs, summing to 19 s.", "Its runs, timed or not, include those on the perfect crystal, and any on an element, but not those behind its hull of competing phases."]}}